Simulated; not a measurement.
{"formula": "Ag15In4Ga", "space_group": "P4/mmm", "property": "plasma frequency and Fermi velocity", "method": {"name": "r²SCAN", "program": "The DFT code and BoltzTraP2 26.3.1", "known_error": "In our tests on 28 metals, its plasma frequencies missed the measured ones by 13% in the median and were mostly too high, most of all in the magnets Fe and FeSn, at 1.7 and 2.6 times the measured."}, "notes": ["BoltzTraP2 interpolated the bands from 7168 irreducible k-points. The sums over the Fermi surface are at 300 K, without spin–orbit coupling. The plasma frequency is Drude's, unscreened. All electrons are taken to have one mean free path λ, which isn't calculated. Correlations that make electrons heavier are left out."], "structure": {"cell": {"a": 4.179, "c": 20.701}, "sites": [["Ag", "1a", 0, 0, 0], ["Ag", "2e", 0, 0.5, 0.5], ["Ag", "2g", 0, 0, 0.1953], ["Ag", "2g", 0, 0, 0.3986], ["Ag", "4i", 0, 0.5, 0.0944], ["Ag", "4i", 0, 0.5, 0.297], ["In", "2h", 0.5, 0.5, 0.1957], ["In", "2h", 0.5, 0.5, 0.3985], ["Ga", "1c", 0.5, 0.5, 0]], "relaxed_in": "r²SCAN", "starting_structure": "a calculated one from the Alexandria database"}, "values": {"plasma_frequency_eV": 7.64, "rms_fermi_velocity_1e5_m_per_s": 11.8, "resistivity_times_mean_free_path_1e-16_ohm_m2": 10.5, "lowest_plasma_frequency_eV": 7.22, "highest_plasma_frequency_eV": 7.85, "resistivity_times_mean_free_path_along_best_axis_1e-16_ohm_m2": 9.96, "resistivity_times_mean_free_path_along_worst_axis_1e-16_ohm_m2": 11.6}, "ground_state": {"method": "r²SCAN", "program": "dft", "energy_above_hull_meV_per_atom": 19, "magnetic_order": "none"}, "notes_on_the_results": {"notes": ["The plasma frequency is 7.85 eV in the ab plane and 7.22 along c, with a root mean square of 7.64. On their own k-mesh, these sums have 0.29 states per eV and atom at the Fermi level.", "The resistivity times λ is 9.96 × 10⁻¹⁶ Ω m² in the ab plane and 11.6 along c, with a harmonic mean of 10.5."]}, "run_times": {"this_property": ["r²SCAN single point with band energies, 35 runs (20 atoms, 128 k-points): from 20 s (bands at 40 k-points) to 2.2 min (bands at 320 k-points) on 16 vCPUs, summing to 41 min.", "BoltzTraP2, band interpolation and Boltzmann transport, 6 runs (20 atoms, 13 bands): from 14 s (40 irreducible k-points) to 64 s (2,640 irreducible k-points) on 4 vCPUs (Intel Xeon), summing to 2.8 min.", "BoltzTraP2, band interpolation and Boltzmann transport (20 atoms, 13 bands, 7,168 irreducible k-points): 3.9 min on 32 vCPUs (AMD EPYC).", "Together these used 13 vCPU-hours."]}}